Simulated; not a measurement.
{"formula": "Cu3TiSe4", "space_group": "P-43m", "property": "orbital make-up of the electronic states", "method": {"name": "r²SCAN, with Löwdin's projections of the states", "program": "our DFT code", "known_error": "In our tests on 61 crystals, our DFT code and VASP agreed within 0.05 eV on a centre and 1 point on a share nine times in ten, but another choice of orbitals often changes a share by 10 to 60% of itself, and typically moves a centre by 0.1 eV, or by 0.3 for an early metal's d and 0.7 for a metal's p."}, "notes": ["Our DFT code projects the states on free atoms' orbitals, made orthogonal by Löwdin's method, and our own script averages over energy, so counts and shares are approximate.", "A shell's centre is the mean energy of the middle 80% of its filled states, over all its element's atoms, and its marks are the means around their 10% and 90% points. Its count includes its share of the bonds, so a formally empty shell has one too.", "Energies are from the Fermi level, and states are counted down to −12 eV, or −17 for Ti 3d and Se 4p. A shell may have gaps between its marks, so its centre is a mean and needn't be a level. Weight in a distant band can pull a mark far out, and the centre too.", "Densities of states are of both spins, and are converged to about 5%, except beside narrow peaks and in dips. Those at the Fermi level are averaged over about 0.1 eV, so beside a steep edge they take in its tail.", "The rest of the states lies in shells that aren't named, such as most elements' outer s, or in no orbital, as between the atoms. Most metals' empty p shells aren't projected on, so their neighbours' counts and shares take in part of that weight.", "These states are calculated without spin–orbit coupling, which would split Se 4p."], "structure": {"cell": {"a": 5.629}, "sites": [["Cu", "3c", 0, 0.5, 0.5], ["Ti", "1b", 0.5, 0.5, 0.5], ["Se", "4e", 0.2525, 0.2525, 0.2525]], "relaxed_in": "r²SCAN", "starting_structure": "a calculated one, made by putting other elements into a structure from the Materials Project or the Crystallography Open Database and relaxing it with the learned potential PET-OMat"}, "values": {"filled_shells": {"Cu 3d": {"electrons_per_atom": 9.6, "centre_eV": -2.18, "lower_mark_eV": -3.6, "upper_mark_eV": -0.9}, "Ti 3d": {"electrons_per_atom": 2.9, "centre_eV": -2.12, "lower_mark_eV": null, "upper_mark_eV": -0.5}, "Se 4p": {"electrons_per_atom": 4.6, "centre_eV": -2.86, "lower_mark_eV": -4.7, "upper_mark_eV": -0.6}}, "states_at_the_fermi_level_per_eV_per_atom": 1.1, "mean_states_per_eV_per_atom_in_ranges_from_the_fermi_level": {"−1.5 to 0 eV": 1.19, "−0.3 to 0 eV": 1.22, "0 to 0.3 eV": 0.43, "0 to 1.5 eV": 0.085}, "shares_at_the_fermi_level_percent": {"Se 4p": 49, "Cu 3d": 37, "Ti 3d": 10, "the rest": 3}, "states_at_the_fermi_level_per_eV_per_atom_of_its_element": {"Cu 3d": 1.09, "Ti 3d": 0.89, "Se 4p": 1.09}}, "ground_state": {"method": "r²SCAN", "program": "our DFT code", "energy_above_hull_meV_per_atom": 0, "magnetic_order": "none"}, "notes_on_the_results": {"notes": ["Part of Ti 3d lies far down, among the s bands, which pull its lower mark down to −6.3 eV, so that isn't given as a value.", "Within 1.5 eV of the Fermi level the density of states, per eV and atom and averaged over about 0.1 eV, is highest (2.65) at −1.25 eV. It stays above half of that from −1.58 to −1.07 eV, which reaches beyond those 1.5 eV. Within 1.5 eV of the Fermi level it is lowest (0.000) at +1.15 eV."]}, "run_times": {"this_property": ["Our DFT code, r²SCAN single point with density of states (8 atoms, 7×7×7 k-mesh, 12×12×12 k-mesh for the density of states): 47 s on 4 vCPUs (AMD EPYC)."]}}